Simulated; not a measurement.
{"formula": "In7GaSn4", "space_group": "C2/m", "property": "orbital make-up of the electronic states", "method": {"name": "r²SCAN, with Löwdin's projections of the states", "program": "our DFT code", "known_error": "In our tests on 61 crystals, our DFT code and VASP agreed within 0.05 eV on a centre and 1 point on a share nine times in ten, but another choice of orbitals often changes a share by 10 to 60% of itself, and typically moves a centre by 0.1 eV, or by 0.3 for an early metal's d and 0.7 for a metal's p."}, "notes": ["Our DFT code projects the states on free atoms' orbitals, made orthogonal by Löwdin's method, and our own script averages over energy, so counts and shares are approximate.", "A shell's centre is the mean energy of the middle 80% of its filled states, over all its element's atoms, and its marks are the means around their 10% and 90% points. Its count includes its share of the bonds, so a formally empty shell has one too.", "Energies are from the Fermi level, and states are counted down to −17 eV. A shell may have gaps between its marks, so its centre is a mean and needn't be a level. Weight in a distant band can pull a mark far out, and the centre too.", "Densities of states are of both spins, and are converged to about 5%, except beside narrow peaks and in dips. Those at the Fermi level are averaged over about 0.1 eV, so beside a steep edge they take in its tail.", "The rest of the states lies in shells that aren't named, such as most elements' outer s, or in no orbital, as between the atoms.", "These states are calculated without spin–orbit coupling, which would split In 5p and Sn 5p.", "The remaining notes are on the crystal's structure and ground state.", "r²SCAN puts grey tin, the reference for Sn, about 0.1 eV per atom too far below white tin, the metal (against the real difference in Mehl et al., arXiv:2010.07168). So a metal's formation energy can be about 0.1 eV too high for each Sn atom, as our fit to measured intermetallics also finds, with a wide scatter. That changes its energy above the hull only where elemental Sn is a competing phase."], "structure": {"cell": {"a": 14.052, "b": 5.562, "c": 10.069, "beta": 122.63}, "sites": [["In", "2a", 0, 0, 0], ["In", "4i", 0.1535, 0, 0.5403], ["In", "4i", 0.324, 0, 0.0706], ["In", "4i", 0.4101, 0, 0.6663], ["Ga", "2b", 0, 0.5, 0], ["Sn", "4i", 0.0797, 0, 0.7663], ["Sn", "4i", 0.2449, 0, 0.3035]], "relaxed_in": "r²SCAN", "starting_structure": "a calculated one from the Alexandria database"}, "values": {"filled_shells": {"In 5s": {"electrons_per_atom": 1.3, "centre_eV": -4.85, "lower_mark_eV": -8.9, "upper_mark_eV": -1.2}, "In 5p": {"electrons_per_atom": 1.7, "centre_eV": -3.68, "lower_mark_eV": -8.5, "upper_mark_eV": -0.6}, "Ga 4s": {"electrons_per_atom": 1.2, "centre_eV": -5.83, "lower_mark_eV": -8.9, "upper_mark_eV": -1.7}, "Ga 4p": {"electrons_per_atom": 2.0, "centre_eV": -3.15, "lower_mark_eV": -7.4, "upper_mark_eV": -0.5}, "Sn 5s": {"electrons_per_atom": 1.5, "centre_eV": -6.72, "lower_mark_eV": -9.4, "upper_mark_eV": -2.3}, "Sn 5p": {"electrons_per_atom": 2.4, "centre_eV": -2.75, "lower_mark_eV": -6.8, "upper_mark_eV": -0.5}}, "states_at_the_fermi_level_per_eV_per_atom": 0.48, "mean_states_per_eV_per_atom_in_ranges_from_the_fermi_level": {"−1.5 to 0 eV": 0.5, "−0.3 to 0 eV": 0.48, "0 to 0.3 eV": 0.46, "0 to 1.5 eV": 0.48}, "shares_at_the_fermi_level_percent": {"Sn 5p": 36, "In 5p": 36, "In 5s": 13, "Ga 4p": 6, "Sn 5s": 5, "Ga 4s": 1, "the rest": 2}, "states_at_the_fermi_level_per_eV_per_atom_of_its_element": {"In 5s": 0.11, "In 5p": 0.3, "Ga 4s": 0.068, "Ga 4p": 0.37, "Sn 5s": 0.069, "Sn 5p": 0.52}}, "ground_state": {"method": "r²SCAN", "program": "our DFT code", "energy_above_hull_meV_per_atom": 108, "magnetic_order": "none"}, "notes_on_the_results": {"notes": ["Within 1.5 eV of the Fermi level the density of states, per eV and atom and averaged over about 0.1 eV, is highest (0.52) at −0.70 eV. Within 1.5 eV of the Fermi level it is lowest (0.45) at +0.65 eV."]}, "run_times": {"this_property": ["Our DFT code, r²SCAN single point with density of states (12 atoms, 8×8×8 k-mesh, 14×14×14 k-mesh for the density of states): 3.0 min on 16 vCPUs (Intel Xeon)."]}}